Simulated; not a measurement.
{"formula": "Ta3Co3C", "space_group": "Fd-3m", "property": "electric field gradients and quadrupole couplings", "method": {"name": "r²SCAN", "program": "dft", "known_error": "In our tests on 74 crystals, none a known magnet or with a U, 83 quadrupole couplings lay typically 10% from the measured ones, but small ones can be far off, and in four salts with nearly degenerate d orbitals Fe's Mössbauer splittings were mostly 1.6 to 3 times too large."}, "notes": ["The gradients are for atoms at rest. Vzz is the tensor's principal value of largest size. A coupling is the size of eQVzz/h, for the isotope's tabulated quadrupole moment Q (Stone, IAEA, INDC(NDS)-0833, 2021). A site's number counts its element's sites in the structure's order.", "Spin–orbit coupling is left out, which can move the gradients at and beside Ta. In our tests it moved some heavy elements' by next to nothing, and Bi's in Bi₂Se₃ by over half.", "The gradients are those of the magnetic state, whose order, uneven filling of the orbitals or slight distortion can give a site a gradient or an asymmetry that the structure's symmetry forbids. Where it makes a site's atoms differ, the largest is given. An NQR line leaves out the hyperfine field of that order, which would split it.", "The remaining notes are on the crystal's structure and ground state.", "r²SCAN puts the magnetic metals Cr, Fe and Co too low in energy beside many of their compounds, so one that has been made can seem unstable, most of all where that element is among its competing phases.", "r²SCAN can give a metal moments that are too large, or that the real one lacks, and can choose the wrong order."], "caution": "Some of these results are doubtful; see the notes after them.", "values": {"sites": {"Ta": {"Vzz_1e21_V_per_m2": -25.7, "asymmetry": 0.22, "isotope": "181Ta", "quadrupole_coupling_size_MHz": 1973, "highest_NQR_line_MHz": 421}, "Co1": {"Vzz_1e21_V_per_m2": -6.38, "asymmetry": 0.0, "Vzz_axis": "along ⟨111⟩", "isotope": "59Co", "quadrupole_coupling_size_MHz": 64.8, "highest_NQR_line_MHz": 13.9}, "Co2": {"Vzz_1e21_V_per_m2": -1.17, "asymmetry": 0.0, "Vzz_axis": "along ⟨111⟩", "isotope": "59Co", "quadrupole_coupling_size_MHz": 11.9, "highest_NQR_line_MHz": 2.55}, "C": {"Vzz_1e21_V_per_m2": -0.24, "asymmetry": 0.0}}}, "structure": {"origin_choice": 2, "cell": {"a": 11.317}, "sites": [["Ta", "48f", 0.4317, 0.125, 0.125], ["Co", "16c", 0, 0, 0], ["Co", "32e", 0.2025, 0.2025, 0.2025], ["C", "16d", 0.5, 0.5, 0.5]], "relaxed_in": "r²SCAN", "starting_structure": "a calculated one from the Materials Project"}, "ground_state": {"method": "r²SCAN", "program": "dft", "energy_above_hull_meV_per_atom": 57, "magnetic_order": "ferromagnetic"}, "notes_on_the_results": {"notes": ["By Löwdin's projections, Co1's d orbitals hold 7.71 electrons, and dxy + dx²−y² − (dxz + dyz)/2 − dz² is −0.17, with z along the axis of Vzz; Co2's d orbitals hold 7.75 electrons, and dxy + dx²−y² − (dxz + dyz)/2 − dz² is −0.02, with z along the axis of Vzz. These counts move charge from anions to cations, so they compare only between sites with like neighbours, and to about 0.03 electron. A positive imbalance makes Vzz more positive, but uneven p orbitals, which aren't counted, often outweigh it.", "At Ta and C, a coarser mesh of k-points may change the gradient by up to a quarter, or by 0.04 × 10²¹ V/m² where it is small."]}, "run_times": {"this_property": ["r²SCAN single point with electric field gradients, 2 runs (28 atoms, spin-polarised): 41 s (5×5×5 k-mesh) and 66 s (7×7×7 k-mesh) on 16 vCPUs (AMD EPYC).", "r²SCAN single point (28 atoms, 6×6×6 k-mesh, spin-polarised): 68 s on 16 vCPUs (AMD EPYC).", "Together these used 47 vCPU-minutes."]}}